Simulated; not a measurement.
{"formula": "Y3Pd3Zn", "space_group": "Cmcm", "property": "plasma frequency and Fermi velocity", "method": {"name": "r²SCAN", "program": "The DFT code and BoltzTraP2 26.3.1", "known_error": "In our tests on 28 metals, its plasma frequencies missed the measured ones by 13% in the median and were mostly too high, most of all in the magnets Fe and FeSn, at 1.7 and 2.6 times the measured."}, "notes": ["BoltzTraP2 interpolated the bands from 947 irreducible k-points. The sums over the Fermi surface are at 300 K, without spin–orbit coupling. The plasma frequency is Drude's, unscreened. All electrons are taken to have one mean free path λ, which isn't calculated. Correlations that make electrons heavier are left out."], "values": {"plasma_frequency_eV": 3.12, "rms_fermi_velocity_1e5_m_per_s": 3.52, "resistivity_times_mean_free_path_1e-16_ohm_m2": 19.8, "lowest_plasma_frequency_eV": 1.94, "highest_plasma_frequency_eV": 4.11, "resistivity_times_mean_free_path_along_best_axis_1e-16_ohm_m2": 13.1, "resistivity_times_mean_free_path_along_worst_axis_1e-16_ohm_m2": 41.4}, "structure": {"cell": {"a": 4.028, "b": 10.28, "c": 14.445}, "sites": [["Y", "4c", 0, 0.0298, 0.25], ["Y", "8f", 0, 0.303, 0.104], ["Pd", "4c", 0, 0.7498, 0.25], ["Pd", "8f", 0, 0.4115, 0.5912], ["Zn", "4a", 0, 0, 0]], "relaxed_in": "r²SCAN", "starting_structure": "a calculated one from the Alexandria database"}, "ground_state": {"method": "r²SCAN", "program": "dft", "energy_above_hull_meV_per_atom": 43, "magnetic_order": "none"}, "notes_on_the_results": {"notes": ["The plasma frequency is 4.11 eV along a, 2.91 along c and 1.94 along b, with a root mean square of 3.12. On their own k-mesh, these sums have 0.64 states per eV and atom at the Fermi level.", "The resistivity times λ is 13.1 × 10⁻¹⁶ Ω m² along a, 19.6 along c and 41.4 along b, with a harmonic mean of 19.8."]}, "run_times": {"this_property": ["r²SCAN single point with band energies, 8 runs (14 atoms, 160 k-points): from 15 s (bands at 60 k-points) to 39 s (bands at 320 k-points) on 16 vCPUs (AMD EPYC), summing to 3.6 min.", "BoltzTraP2, band interpolation and Boltzmann transport, 4 runs (14 atoms): from 2 s (10 bands, 60 irreducible k-points) to 7 s (11 bands, 947 irreducible k-points) on 4 vCPUs (Intel Xeon), summing to 15 s.", "Together these used 59 vCPU-minutes."]}}